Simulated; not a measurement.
{"formula": "BiCdO2Cl", "space_group": "P2_1/m", "property": "lattice thermal conductivity", "of": {"temperature_K": 600}, "method": {"name": "the phonons' Boltzmann equation with three-phonon, four-phonon and isotope scattering, and wave-like tunnelling between branches, on forces from r²SCAN+rVV10", "program": "The DFT code, phono3py 4.13 and FourPhonon 1.3, with our own scripts for the force constants", "known_error": "In our tests near 300 K, some in PBEsol, crystals that were too anharmonic for this method or had imaginary modes came out at 0.3 to 4 times the measured value."}, "notes": ["Wavevectors q are in the reciprocal axes of the conventional cell.", "The vibrations are calculated without spin–orbit coupling, which can shift them with such heavy atoms.", "The remaining notes are on the crystal's structure and ground state.", "Without spin–orbit coupling, a wide gap in r²SCAN+rVV10 of an oxide of Bi is typically within about 10% of the measured edge of absorption."], "caution": "Some of these results are doubtful; see the notes after them.", "structure": {"cell": {"a": 6.035, "b": 4.132, "c": 7.586, "beta": 101.66}, "sites": [["Bi", "2e", 0.193, 0.25, 0.406], ["Cd", "2e", 0.1616, 0.25, 0.9083], ["O", "2e", 0.956, 0.25, 0.5921], ["O", "2e", 0.9876, 0.25, 0.1467], ["Cl", "2e", 0.5448, 0.25, 0.8171]], "relaxed_in": "r²SCAN+rVV10", "starting_structure": "a measured one from the Crystallography Open Database"}, "values": {"conductivity_W_per_m_K": null}, "ground_state": {"method": "r²SCAN+rVV10", "program": "dft", "energy_above_hull_meV_per_atom": 0, "magnetic_order": "none"}, "notes_on_the_results": {"notes": ["The conductivity isn't settled, since at 600 K the calculated widths of its phonons are on average 8.5% of their frequencies, and we trust this perturbation theory only up to 8%. The fitted force constants give no imaginary phonon.", "The solution itself came to 1.33 W/(m K), as a mean over directions. That and the figures below may be far off, and count as no values. In our tests, crystals that were too anharmonic mostly came out at 0.4 to 0.9 times their measured conductivities, but CuI at 4 times. The force constants were fitted to the forces in 142 randomly displaced supercells, with Born charges found by perturbation theory with r²SCAN.", "By direction, the solution came to 0.64 W/(m K) along a, 2.02 along b and 1.41 along c, and its principal values are 0.56, 1.42 and 2.02. The lowest lies 7° from the normal to b and c.", "The heat capacity is 2.15 MJ/(m³ K). In displacements as large as classical thermal motion's, the cubic forces are 24% of the harmonic ones. The strongest bonds set that figure, which says little of a loosely held atom. Over all the modes, most of which carry little heat, the phonons' widths are on average 8.5% of their frequencies. Four-phonon collisions make 21% of the scattering of those that carry the heat.", "Half of the heat is carried by phonons below 39 cm⁻¹, and nine tenths below 378, in a spectrum that reaches 599. Half is carried by free paths of over 6.3 nm, in modes that hold 1.6% of the heat capacity. Half is carried by phonons that are faster than 1.9 km/s, and half by those that live longer than 3.7 ps. These medians follow whichever modes still carry the heat, so more scattering can raise them. Those figures are of the mean over directions. In the worst one, half of the heat is carried by modes that hold 0.29% of the heat capacity, and the carriers' velocities have a median component that way of 1.3 km/s, and their lifetimes a median of 7.6 ps. In the best, those are 2.3%, 1.7 km/s and 2.5 ps.", "By frequency, in steps of 50 cm⁻¹ from zero, the shares of the heat are 60, 17, 5, 2, 2, 0, 2, 4 and 3%, with 5% above 450. By branch, counted from the lowest at each wavevector, the first 6 carry 23, 25, 21, 3, 2 and 1%, and the other 24 together 25%.", "These are the 8 modes with the largest shares of the heat on this mesh of 945 wavevectors, each with its number of equivalent wavevectors, its frequency, speed and lifetime, and their joint share: branch 2 at q = (0, 0, 1/7), ×2, 16 cm⁻¹, 2.6 km/s, 44 ps, 2.6%; branch 3 at q = (0, 1/15, 1/7), ×4, 35 cm⁻¹, 4.0 km/s, 9.6 ps, 2.3%; branch 3 at q = (0, 0, 1/7), ×2, 25 cm⁻¹, 3.8 km/s, 16 ps, 2.1%; branch 2 at q = (0, 1/15, 0), ×2, 14 cm⁻¹, 2.6 km/s, 40 ps, 2.0%; branch 3 at q = (0, 1/15, 0), ×2, 22 cm⁻¹, 3.9 km/s, 16 ps, 1.8%; branch 3 at q = (1/9, 0, 0), ×2, 19 cm⁻¹, 3.0 km/s, 22 ps, 1.7%; branch 2 at q = (1/9, 1/15, 0), ×4, 16 cm⁻¹, 2.6 km/s, 16 ps, 1.6%; branch 3 at q = (1/9, 1/15, 0), ×4, 27 cm⁻¹, 3.6 km/s, 8.5 ps, 1.6%. The modes nearest Γ also stand for the longer waves that the mesh misses, so their shares, and those of the lowest frequencies, depend on the mesh. The four-phonon rates are sampled at random, so the lifetime and share of a mode that is scattered mostly that way can be far off.", "It would be 24% higher without four-phonon scattering, the same with one isotope of each element, and 1% lower by relaxation times, which treat every collision as resisting the flow. Tunnelling between modes gives 22% of it, or 0.30 W/(m K), which is left out of the shares of the heat above. Our own correction for the longest sound waves, which phono3py's mesh samples poorly, gives 8% of the conductivity. In grains of 100 nm, whose walls scatter every phonon, it is 1.18 W/(m K), or 89% as much. That includes 0.30 W/(m K) of tunnelling, which was calculated again with the walls' scattering added to the modes' widths. Of the heat in those grains, tunnelling aside, half is carried below 46 cm⁻¹ and nine tenths below 394, and the lowest three branches carry 64%. With tunnelling, the conductivity within such a grain is 0.54 W/(m K) along a, 1.85 along b and 1.20 along c. Tunnelling isn't calculated again for the mean values without four-phonon scattering and with one isotope of each element, but is held at 0.30 W/(m K).", "By the fitted force constants, the lowest optical mode at Γ is 71 cm⁻¹, moving the atoms mostly along b, with 89% of its kinetic energy on Cl; and the lowest mode of the waves that double the cell, at q = (1/2, 0, 0), is 20 cm⁻¹, moving the atoms mostly along b, with 58% of its kinetic energy on Bi and 33% on Cd. Under 40 cm⁻¹ the fit can be off by tens of cm⁻¹, and can hide a weak instability. A mode can be low because its atoms are heavy, so these shares needn't show which atom is held most loosely.", "At 600 K its phonons are strongly damped. Heat then also shifts their frequencies, which is left out, and can change the value by a third or more.", "A separate calculation of its harmonic spectrum, by frozen waves, found no imaginary mode at its own wavevectors."]}, "run_times": {"this_property": ["Drawing of randomly displaced supercells: 2 s on 4 vCPUs (Intel Xeon).", "r²SCAN+rVV10 single point, 54 runs: from 10 s (30 atoms, 4 k-points) to 26 s (50 atoms, 3 k-points) on 4 vCPUs (AMD EPYC), summing to 16 min.", "r²SCAN+rVV10 single point, 92 runs: from 7 s (40 atoms, 6 k-points) to 16 s (50 atoms, 10 k-points) on 16 vCPUs, summing to 16 min.", "r²SCAN DFPT permittivity and Born charges with their ground state (10 atoms, 48 k-points, further k-points of its own for the field's response): 30 s on 16 vCPUs (Intel Xeon).", "phono3py and FourPhonon, phonon Boltzmann transport with three-phonon scattering and randomly sampled four-phonon processes, after a fit of force constants to given forces (10 atoms, 945 three-phonon q-points): 4.8 min on 16 vCPUs (AMD EPYC).", "Together these used 6.6 vCPU-hours."]}}